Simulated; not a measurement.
{"formula": "UB4", "space_group": "P4/mbm", "property": "relaxed structure and ground state", "method": {"name": "BEEF-vdW", "program": "VASP 6.6.1", "in_general": "The crystal is relaxed with density functional theory in VASP, a plane-wave PAW code, using BEEF-vdW, a nonlocal van der Waals functional that was trained on molecules, solids and surfaces, with spin. DFT starts from a learned potential's guess (PET-MAD or PET-OMat) where that lies near the starting structure, and from the starting structure too where the guess goes far. A few collinear magnetic orders are tried wherever a moment survives, and the relaxation keeps the starting symmetry unless such an order lowers it. All this is at 0 K, for perfectly ordered crystals, without zero-point energy, spin–orbit coupling or a Hubbard U. VASP gives the energies, forces and stresses, and our own optimiser moves the atoms and the cell, with the stress corrected for the finite cutoff.", "caveats": ["The moments on uranium are the spins alone, without the orbital moment, which opposes the spin and is usually as large or larger. The real moments on uranium, and their order, may be quite different, and in many such metals they vanish.", "Spin–orbit coupling, which is left out, splits the 5f bands of uranium, and DFT can miss strong correlation in them, so the real states at the Fermi level may be quite different."]}, "notes": ["The moments on uranium are the spins alone, without the orbital moment, which opposes the spin and is usually as large or larger. The real moments on uranium, and their order, may be quite different, and in many such metals they vanish.", "Uranium has no stable isotope, so this crystal is radioactive."], "caution": "Some of these results are doubtful; see the notes after them.", "structure": {"cell": {"a": 7.058, "c": 3.982}, "sites": [["U", "4g", 0.1887, 0.6887, 0], ["B", "4e", 0, 0, 0.1997], ["B", "4h", 0.4128, 0.9128, 0.5], ["B", "8j", 0.0388, 0.1786, 0.5]], "relaxed_in": "BEEF-vdW", "starting_structure": "a measured one from the Crystallography Open Database", "before_relaxation": {"space_group": "P4/mbm", "cell": {"a": 7.08, "c": 3.978}, "sites": [["U", "4g", 0.19, 0.69, 0], ["B", "4e", 0, 0, 0.213], ["B", "4h", 0.414, 0.914, 0.5], ["B", "8j", 0.042, 0.174, 0.5]]}}, "values": {"volume_Å3_per_atom": 9.92, "density_g_per_cm3": 9.42, "formation_energy_eV_per_atom": -0.552, "band_gap_eV": 0.0, "magnetic_order": "antiferromagnetic", "net_spin_moment_μB_per_formula_unit": 0.0, "largest_atomic_spin_moment_μB": 1.49}, "measured": ["Measured at an unlisted temperature: a = 7.080 Å and c = 3.978 Å (Blum and Bertaut, Acta Crystallographica, 1954; COD 1008113). The relaxed volume is 0.5% smaller. In the measured cell, the relaxed fractional coordinates put every atom within 0.06 Å of its measured place."], "notes_on_the_results": {"notes": ["Relaxed UB₄: space group P4/mbm, 20 atoms in the primitive cell, 9.92 Å³ per atom, 9.42 g/cm³", "Neighbours: U has 18 B at 2.69 to 3.00 Å and 5 U (4 at 3.63 and 1 at 3.77 Å). B1 has 5 B (1 at 1.59 and 4 at 1.76 Å) and 4 U at 2.69 Å. B2 has 3 B (2 at 1.69 and 1 at 1.74 Å) and 6 U (4 at 2.88 and 2 at 3.00 Å). B3 has 5 B (1 at 1.69, 2 at 1.76 and 2 at 1.82 Å) and 4 U (2 at 2.72 and 2 at 2.77 Å).", "Formation energy: −0.552 eV per atom, from α-U (space group Cmcm) and α-rhombohedral B (space group R-3m).", "Magnetism: antiferromagnetic, with no net moment. Spins are opposed in half of the U–U pairs at 3.63 Å and in none at 3.77 Å. The spins form alternating (110) layers, 1.2 to 1.9 Å apart. The moments within atomic spheres, whose radii are about 0.4 of each atom's shortest bond and so grow with it, are U ±1.49 and ±1.45 μB.", "This is the lowest state found from 12 collinear starts. On the structure relaxed from parallel spins, rougher runs with fewer k-points give the states these energies in meV per U, by the share of U–U pairs that are opposed: this order (half at 3.63 Å, none at 3.77 Å and none at 3.99 Å), −25; none at 3.63 Å, none at 3.77 Å and all at 3.99 Å, −21; half at 3.63 Å, all at 3.77 Å and none at 3.99 Å, −19.7; half at 3.63 Å, all at 3.77 Å and all at 3.99 Å, −17.0; all at 3.63 Å, none at 3.77 Å and all at 3.99 Å, −3.7; parallel, 0. With each relaxed and with the full k-points, this state lies 29 meV per U below parallel spins. The list leaves out further states, from −3.9 up.", "The fillings of the 5f orbitals in these states weren't compared, so some of the difference between them may not be a coupling of the spins. A test from parallel spins can end in the filling that they have here, and so can't rule that out.", "This order shifts atoms by up to 0.02 Å, which is averaged out in the structure above.", "Band gap (BEEF-vdW): none, so it is a metal. The density of states at the Fermi level, averaged over about 0.1 eV, is 0.67 per eV per atom. Spin–orbit coupling, which is left out, splits the 5f bands of uranium, and DFT can miss strong correlation in them, so the real states at the Fermi level may be quite different."]}, "run_times": {"this_calculation": ["VASP, BEEF-vdW single point, 17 runs: from 43 s (20 atoms, 128 k-points, light settings) to 13 min (40 atoms, 126 k-points, spin-polarised) on 32 vCPUs, summing to 75 min.", "The learned potential PET-OMat, finite-difference Hessian to precondition DFT's relaxation, 3 runs: from 8 s to 13 s (both of those: 20 atoms) on 4 vCPUs (Intel Xeon), summing to 30 s.", "VASP, BEEF-vdW relaxation, 3 runs (spin-polarised): from 3.4 min (20 atoms, 90 k-points, 3 steps) to 36 min (40 atoms, 72 k-points, 4 steps) on 32 vCPUs, summing to 47 min.", "VASP, BEEF-vdW single point with band energies (40 atoms, 126 k-points, bands at 81 k-points, spin-polarised): 12 min on 32 vCPUs (Intel Xeon).", "Together these used 72 vCPU-hours."]}}